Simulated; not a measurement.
{"formula": "Ta2AlC", "space_group": "P6_3/mmc", "property": "the elastic constants, and the bulk, shear and Young's moduli", "method": {"name": "small strains, starting from the crystal as relaxed in AM05", "program": "VASP 6.6.1", "run_in": "AM05", "as_run": ["VASP strained the relaxed crystal, in AM05."], "in_general": "The cell is strained slightly along each independent direction, its atoms are relaxed, and the elastic constants are read from the stresses, in the ground state's own method and magnetic order. The moduli are Hill's means for a dense polycrystal at 0 K. They say how a perfect crystal gives at first, and nothing of when it yields or breaks. Our DFT code, VASP or ABINIT gives the forces and stresses, and our own scripts fit the constants to them. Outside our DFT code they also relax the atoms, and they correct VASP's stress for its cutoff."}, "notes": ["VASP strained the relaxed crystal, in AM05."], "structure": {"cell": {"a": 3.061, "c": 13.862}, "sites": [["Ta", "4f", "1/3", "2/3", 0.5897], ["Al", "2c", "1/3", "2/3", 0.25], ["C", "2a", 0, 0, 0]], "relaxed_in": "AM05", "starting_structure": "a calculated one from the Materials Project"}, "values": {"bulk_modulus_in_GPa": 207, "shear_modulus_in_GPa": 133, "Young's_modulus_in_GPa": 328}, "notes_on_the_results": {"notes": ["Elastic constants in GPa (atoms relaxed under strains of about 2%, x along a and y in the plane of a and b): C₁₁ = 364, C₁₂ = 123, C₁₃ = 136, C₃₃ = 346, C₄₄ = 163.", "A polycrystal, by Hill's mean: bulk modulus 207 GPa, shear modulus 133 GPa, Young's modulus 328 GPa, Poisson's ratio 0.24."]}, "run_times": {"this_calculation": ["The learned potential PET-OMat, finite-difference Hessian to precondition DFT's relaxation, 4 runs (8 atoms): 7 to 8 s each on 4 vCPUs (AMD EPYC), summing to 29 s.", "VASP, AM05 relaxation in a fixed cell for the elastic constants, 4 runs (8 atoms, 2,420 k-points, 3 steps): 2.3 to 11 min each on 16 vCPUs, summing to 27 min.", "Together these used 7.2 vCPU-hours."]}}